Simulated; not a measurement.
{"title": "HI turning OH into H₂O, on hydroxylated bixbyite Y₂O₃(111), with 3.1 bridging OH per nm²", "sort": "an anion's removal by an acid", "process": "chemical etching, by neutral molecules or atoms in a vacuum, with no ions, light or solvent", "equation": "*Y + *OH + HI(g) → *Y–I + H₂O(g)", "notation": "A star marks an atom that is bound to the rest of the solid, a dot a dangling bond, and (g) one molecule or atom in the gas.", "surface": "hydroxylated bixbyite Y₂O₃(111), with 3.1 bridging OH per nm².", "molecules": ["HI, hydrogen iodide"], "series": [{"series": "A molecule parts over two of the surface's atoms (the proton's relay: none; the surface: hydroxylated bixbyite Y₂O₃(111), with 3.1 bridging OH per nm²; the atoms to which its halves are drawn: Y and OH)", "what_changes": "the etchant", "here": "HI"}, {"series": "A molecule parts over two of the surface's atoms (the etchant: HI; the proton's relay: none; the atoms to which its halves are drawn: a cation and OH)", "what_changes": "the surface and its site", "here": "hydroxylated bixbyite Y₂O₃(111), with 3.1 bridging OH per nm²; Y and OH"}], "method": {"slab": "The slab was cut from the bulk crystal, with 3 trilayers, of which the lowest is held. Water was split on it, at places that were sought with the learned potential PET-MAD and ranked in r²SCAN+rVV10. Its back has the same ending, which is held too. For this record DFT relaxed all but the 49 held atoms of the slab's 138 (Y₄₈H₁₂O₇₈), in a periodic cell of 14.97 by 14.97 Å at 120° (1.94 nm²) that is 27.5 Å high. The cell's sides and the held atoms' places were set beforehand, with our DFT code, another plane-wave PAW code.", "dft": "Plane-wave PAW DFT in VASP 6.6.1, with a cutoff of 500 eV, the Γ point alone, Gaussian smearing of 0.01 eV and a dipole correction. Each gas is one molecule in a box, at the same cutoff. The PAW datasets are VASP's H_GW, I, O_GW_new and Y_sv, whose projectors are applied in real space on slabs. Structures were converged on r²SCAN+rVV10's own forces, to 0.03 eV/Å unless a doubt says otherwise, by our optimiser, in which a learned potential only chooses the next point. Each energy is then a single point from a fresh start, with its total moment held at a whole number. Where a closed shell on a slab had orbitals that polarise easily, or a narrow gap, a start with opposed moments was tried too, and a triplet if that won, if the gap was narrow or, in r²SCAN+rVV10, if one atom had filled and empty levels close together. A molecule with a small gap was tried at other total moments. Other methods began from r²SCAN+rVV10's moments, and on a slab kept an open shell's total. The lowest state is given, and that search can miss a lower one. The values in HSE06-D3(BJ), rev-vdW-DF2 and RPBE are such single points on r²SCAN+rVV10's structures, and not those methods' own minima or saddles. RPBE has no dispersion term, so can put a state that dispersion binds, as it does a large adsorbed molecule, far too high. Short launches in RPBE start each run, seed its spins, and print the charges of r²SCAN+rVV10's orbitals, which they then hold still. Their energies and forces, of which VASP can warn, aren't used. HSE06's exact exchange is on VASP's coarser grid (PRECFOCK = Fast), which by an estimate puts about 1% of such cases off by 0.02 to 0.05 eV, or over 10% of a small value.", "search": "Paths were searched with the potential PET-MAD (PET-MAD-S 1.6, learned from r²SCAN without spin), with D3(BJ) added. From 8 choices of reacting atoms it relaxed 159 poses with the bonds half made, tried to climb from 10 of them to saddles, and drove the bonds from 16 other starts, and found 11 paths, repeats included. 3 of the lowest paths were then tried in DFT. The record gives one that runs downhill from the gas if there is one, and otherwise the lowest, preferring those without side reactions. A lower path, or another reaction altogether, may exist. Any barrier between the gas and the path's start wasn't searched for in DFT. Beside those counts, a second search from 28 new starts, with another learned potential, offered DFT no further path. The lowest product was also sought by a second search, from new starts.", "zero_point_terms": "They are harmonic, from the vibrations of 19 atoms at and around the reacting bonds, with all the others held. DFT's are from central differences of 0.03 Å, which soften the turning of an X–H, so that a free H₂'s or HF's reads up to about 200i cm⁻¹. "}, "known_errors": ["This sort of step hasn't been checked against measurements. Where 17 saddles from the same search were set against experiments, mostly for small molecules on silicon and metals, r²SCAN+rVV10's energy from the gas was off by 0.38 eV on average (70% of their mean size), and too low in 16. These checks, and any counts of repeated searches, are from calculations in our DFT code, another code. The quickest 26 of 28 steps that were searched afresh in both codes had the same sort of outcome, though in one a search found only a part of the path. Their r²SCAN+rVV10 barriers and other energies differed by a mean 0.018 eV (under 2%), and by at most 0.05 eV but for two reaction energies (0.13 and 0.28 eV), whose searches probably found different products. The other 2 weren't compared.", "In a random 44 steps with a whole barrier, a harder search from another seed moved that by a mean 0.04 eV (3%), and lowered no highest saddle by over 0.05 eV, but in two it found only a barrier 0.3 or 0.5 eV (5 or 48%) higher. Of eight with a partial or stray path, it lowered one by 1.05 eV (75% of those barriers' mean). Of 11 with no barrier, it gave a saddle in one. ", "Energies are electronic ones, extrapolated to no smearing, with no zero-point, thermal or entropy terms and no spin–orbit coupling. They hold for this slab and coverage, and the slab's size wasn't varied for this case."], "doubts": ["Some of these results are doubtful; see the notes after them."], "reacting_bonds": {"mechanism_searched": "The molecule's I goes to Y. Its H goes to OH, which leaves as H₂O.", "site_and_mechanism": "over two bonded atoms", "bonds_to_form": ["Y108–I139", "O128–H140"], "bonds_to_break": ["I139–H140"], "bonds_free_to_break_or_stay": ["O128–Y106", "O128–Y108", "O128–Y117"]}, "outcome": "No barrier was found along this path. DFT followed it downhill to the reacted state. It starts 0.22 eV below the reactants apart, with the gas's nearest atom 1.8 Å from one of the surface's. That took a rough scan of the bonds' lengths out of a shallow minimum, which rose by no more than 0.01 eV. The step's largest rise is from the path's end to the products apart. Once what leaves is taken away, I139 moves by 2.1 Å and bonds to Y117 and Y106. No path with both motions was calculated, and one may rise higher.", "values": [{"quantity": "barrier from the path's start to its end", "definition": "No saddle was found, in r²SCAN+rVV10. The other methods didn't test that.", "eV": {"r²SCAN+rVV10": 0.0}}, {"quantity": "largest rise", "definition": "Each method's own largest rise from one state to a later one, between the reactants and the products, among the states that it calculated. In r²SCAN+rVV10 it's from the path's end to the products apart. In r²SCAN+rVV10 its surface after the step lies 0.60 eV above the lowest product found, so a better way to the gas may need up to that much less.", "eV": {"r²SCAN+rVV10": 0.08, "HSE06-D3(BJ)": 0.0, "rev-vdW-DF2": 0.05, "RPBE": 0.13}, "agreement": "The slab's 3 methods with dispersion span 0.08 eV.", "zero_point_term_to_add_eV": {"r²SCAN+rVV10": -0.07}}, {"quantity": "adsorption energy", "definition": "The energy of the path's start less that of the reactants apart. It's negative where the gas binds, before it reacts. Only places near the reacting sites were searched.", "eV": {"r²SCAN+rVV10": -0.22, "HSE06-D3(BJ)": -0.3, "rev-vdW-DF2": -0.19, "RPBE": 0.13}, "agreement": "The slab's 3 methods with dispersion agree on the sign, and span 0.11 eV, or 50% of r²SCAN+rVV10's value. RPBE, without dispersion, has the opposite sign to r²SCAN+rVV10.", "zero_point_term_to_add_eV": {"r²SCAN+rVV10": 0.03}}, {"quantity": "reaction energy", "definition": "The energy of the products apart less that of the reactants apart. It's negative where the step releases energy. The surface after was relaxed from this path's end, and may not be in its lowest form.", "eV": {"r²SCAN+rVV10": -0.65, "HSE06-D3(BJ)": -0.96, "rev-vdW-DF2": -0.55, "RPBE": -0.4}, "agreement": "The slab's 3 methods with dispersion agree on the sign, and span 0.41 eV, or 63% of r²SCAN+rVV10's value. RPBE, without dispersion, has the same sign as r²SCAN+rVV10.", "zero_point_term_to_add_eV": {"r²SCAN+rVV10": 0.1}}, {"quantity": "reaction energy to the lowest product found", "definition": "The same equation's energy, to the lowest product of a separate search over sites and conformers, which a learned potential proposed and DFT relaxed. No path to that product was calculated. This case's series take this value. Its route or site: over two bonded atoms. In it Y103 is bonded to O100, O121, O99, O78, O93 and I139; Y110 is bonded to O123, O86, O118, O97, O99 and I139; Y115 is bonded to O97, O126, O93, O91, O127 and I139; I139 is bonded to Y115, Y110 and Y103.", "eV": {"r²SCAN+rVV10": -1.25, "HSE06-D3(BJ)": -1.56, "rev-vdW-DF2": -1.12, "RPBE": -0.97}, "agreement": "The slab's 3 methods with dispersion agree on the sign, and span 0.44 eV, or 35% of r²SCAN+rVV10's value. RPBE, without dispersion, has the same sign as r²SCAN+rVV10."}, {"quantity": "reaction energy before anything leaves", "definition": "The energy of the path's end less that of the reactants apart.", "eV": {"r²SCAN+rVV10": -0.73, "HSE06-D3(BJ)": -0.95, "rev-vdW-DF2": -0.6, "RPBE": -0.21}, "agreement": "The slab's 3 methods with dispersion agree on the sign, and span 0.35 eV, or 48% of r²SCAN+rVV10's value. RPBE, without dispersion, has the same sign as r²SCAN+rVV10.", "zero_point_term_to_add_eV": {"r²SCAN+rVV10": 0.16}}, {"quantity": "desorption energy of what leaves", "definition": "The energy of the products apart less that of the path's end. It includes the surface's relaxation afterwards, and no barrier to it was searched for. In r²SCAN+rVV10 its surface after the step lies 0.60 eV above the lowest product found, so a better way to the gas may need up to that much less.", "eV": {"r²SCAN+rVV10": 0.08, "HSE06-D3(BJ)": -0.01, "rev-vdW-DF2": 0.05, "RPBE": -0.19}, "agreement": "The slab's 3 methods with dispersion lie on both sides of zero, and span 0.09 eV. RPBE, without dispersion, has the opposite sign to r²SCAN+rVV10.", "zero_point_term_to_add_eV": {"r²SCAN+rVV10": -0.07}}], "states": {"about": "All of these are r²SCAN+rVV10's, unless a key names another method. An atom's number is its place in the cell, and a bonded neighbour is any atom within about 1.3 times the sum of the covalent radii, which at a saddle can be a mere contact. Energies count from the surface before the step, with any arriving gas far away. Stiff vibrations are the harmonic ones above 1300 cm⁻¹, of the atoms around the reacting bonds alone. A slab's gap and edges are those of the whole thin slab at its k-points, surface states and underside included, so they aren't the material's own. Where a molecule has no bound empty level, its LUMO is a state of its box. The dipole is the whole cell's, and is positive where its positive end is on top. Bader's charges are from VASP's smooth valence density, in basins that critic2 found, and in tests lay up to 0.23 e from those of our DFT code (about 6% of Si's, and 10% of H's). ", "in_order": [{"state": "the surface before the step", "is": "a minimum", "lengths_Å": {"O128–Y106": 2.45, "O128–Y108": 2.4, "O128–Y117": 2.47}, "stiff_vibrations_per_cm": [3816], "bonded_neighbours_Å": {"Y106": "O122 2.17, O126 2.22, O81 2.25, O94 2.35, O91 2.45, O128 2.45", "Y108": "O91 2.19, O92 2.19, O90 2.19, O127 2.40, O129 2.40, O128 2.40", "Y117": "O98 2.15, O124 2.23, O94 2.23, O92 2.35, O130 2.41, O128 2.47", "O128": "H134 0.96, Y108 2.40, Y106 2.45, Y117 2.47"}, "bader_charges_e": {"Y106": 2.2, "Y108": 2.22, "Y117": 2.23, "O128": -1.42}, "gap_eV": {"r²SCAN+rVV10": 3.86, "HSE06-D3(BJ)": 4.64}, "band_edges_from_the_vacuum_eV": {"r²SCAN+rVV10": {"highest_filled": -5.14, "lowest_empty": -1.28}, "HSE06-D3(BJ)": {"highest_filled": -5.82, "lowest_empty": -1.18}}, "dipole_e_Å": 0.02}, {"state": "the arriving gas", "is": "a molecule of HI", "lengths_Å": {"I139–H140": 1.61}, "stiff_vibrations_per_cm": [2345], "bonded_neighbours_Å": {"I139": "H140 1.61", "H140": "I139 1.61"}, "bader_charges_e": {"I139": 0.04, "H140": -0.04}, "homo_lumo_gap_eV": {"r²SCAN+rVV10": 5.61, "HSE06-D3(BJ)": 6.2}}, {"state": "the path's start", "is": "a minimum", "energy_eV": -0.22, "lengths_Å": {"Y108–I139": 4.39, "O128–H140": 1.99, "I139–H140": 1.65, "O128–Y106": 2.52, "O128–Y108": 2.45, "O128–Y117": 2.5}, "stiff_vibrations_per_cm": [2002, 3766], "bonded_neighbours_Å": {"Y106": "O122 2.17, O126 2.22, O81 2.23, O94 2.34, O91 2.43, O128 2.52", "Y108": "O90 2.18, O91 2.19, O92 2.19, O127 2.39, O129 2.40, O128 2.45", "Y117": "O98 2.14, O124 2.23, O94 2.24, O92 2.34, O130 2.40, O128 2.50", "O128": "H134 0.96, Y108 2.45, Y117 2.50, Y106 2.52", "I139": "H140 1.65", "H140": "I139 1.65"}, "bader_charges_e": {"Y106": 2.19, "Y108": 2.21, "Y117": 2.23, "O128": -1.41, "I139": -0.05, "H140": 0.03, "sum over the atoms from the gas": -0.03}, "gap_eV": {"r²SCAN+rVV10": 3.86, "HSE06-D3(BJ)": 4.66}, "dipole_e_Å": -0.19}, {"state": "the path's end", "is": "a minimum", "energy_eV": -0.73, "lengths_Å": {"Y108–I139": 3.67, "O128–H140": 1.01, "I139–H140": 2.23, "O128–Y106": 2.52, "O128–Y108": 3.41, "O128–Y117": 2.57}, "stiff_vibrations_per_cm": [1551, 2870, 3672], "bonded_neighbours_Å": {"Y106": "O122 2.16, O126 2.19, O81 2.21, O94 2.37, O91 2.39, O128 2.52", "Y108": "O90 2.12, O92 2.21, O91 2.21, O127 2.38, O129 2.39, I139 3.67", "Y117": "O98 2.11, O124 2.22, O94 2.24, O92 2.33, O130 2.42, O128 2.57", "O128": "H134 0.97, H140 1.01, Y106 2.52, Y117 2.57", "I139": "Y108 3.67", "H140": "O128 1.01"}, "bader_charges_e": {"Y106": 2.19, "Y108": 2.17, "Y117": 2.21, "O128": -1.38, "I139": -0.7, "H140": 0.62}, "gap_eV": {"r²SCAN+rVV10": 3.9, "HSE06-D3(BJ)": 4.56}, "dipole_e_Å": -0.87}, {"state": "the surface after the step", "is": "a minimum", "lengths_Å": {"Y108–I139": 3.23}, "bonded_neighbours_Å": {"Y106": "O122 2.14, O126 2.19, O81 2.23, O94 2.34, O91 2.43, I139 3.31", "Y108": "O90 2.14, O91 2.19, O92 2.19, O127 2.40, O129 2.40, I139 3.23", "Y117": "O98 2.11, O124 2.22, O94 2.24, O92 2.35, O130 2.40, I139 3.22", "I139": "Y117 3.22, Y108 3.23, Y106 3.31"}, "bader_charges_e": {"Y106": 2.17, "Y108": 2.16, "Y117": 2.18, "I139": -0.75}, "gap_eV": {"r²SCAN+rVV10": 3.9, "HSE06-D3(BJ)": 4.68}, "band_edges_from_the_vacuum_eV": {"r²SCAN+rVV10": {"highest_filled": -5.55, "lowest_empty": -1.66}, "HSE06-D3(BJ)": {"highest_filled": -6.24, "lowest_empty": -1.57}}, "dipole_e_Å": -0.43, "other_bonds_since_the_reactants": "Y106–I139 and Y117–I139 formed"}, {"state": "the leaving gas", "is": "a molecule of H₂O", "lengths_Å": {"O128–H140": 0.96}, "stiff_vibrations_per_cm": [1630, 3779, 3883], "bonded_neighbours_Å": {"O128": "H140 0.96, H134 0.96", "H140": "O128 0.96"}, "bader_charges_e": {"O128": -1.22, "H140": 0.6}, "homo_lumo_gap_eV": {"r²SCAN+rVV10": 7.2, "HSE06-D3(BJ)": 7.96}}]}, "structures": {"about": "Positions in Å of the reacting groups and the atoms that hold them, with the vacuum along +z. The minima and saddles are r²SCAN+rVV10's. The slab is periodic in its plane, so two bonded atoms may be printed a cell apart.", "the path's start": "O81 -2.04 3.47 12.00; O90 0.13 -1.97 13.35; O91 -1.78 0.87 13.36; O92 1.63 1.11 13.37; O94 0.27 4.11 13.54; O98 3.43 4.29 13.59; Y106 -1.77 3.16 14.19; Y108 -0.01 -0.01 14.30; Y117 1.96 3.09 14.59; O122 -2.06 5.19 14.88; O124 3.81 1.97 15.11; O126 -3.60 2.32 15.10; O127 -1.74 -1.06 15.57; O128 -0.04 2.03 15.65; O129 1.80 -0.99 15.55; O130 1.88 5.21 15.71; H134 -0.46 2.33 16.46; I139 0.34 0.15 18.67; H140 0.44 0.91 17.22", "the path's end": "O81 -2.04 3.48 11.98; O90 0.14 -1.99 13.35; O91 -1.70 0.92 13.43; O92 1.59 1.12 13.45; O94 0.27 4.11 13.53; O98 3.44 4.30 13.58; Y106 -1.82 3.19 14.16; Y108 0.01 -0.13 14.35; Y117 1.99 3.12 14.56; O122 -2.03 5.21 14.92; O124 3.83 1.98 15.08; O126 -3.62 2.32 15.07; O127 -1.81 -1.16 15.50; O128 -0.12 2.85 15.99; O129 1.87 -1.06 15.52; O130 1.84 5.24 15.70; H134 -0.27 3.73 16.38; I139 -0.02 0.33 17.99; H140 -0.19 2.18 16.75"}, "notes_on_the_results": {"doubts": ["What leaves is still bonded at the path's end (Y106–O128), yet its leaving costs little or nothing. The surface's rearrangement afterwards probably hides that cost, so the desorption energy and the largest rise may be far too low."]}, "run_times": ["search for the step's paths with the learned potential PET-MAD and D3(BJ) (140 atoms): 5,345 s on 16 vCPUs (AMD EPYC).", "starts for a second search with the learned potential PET-MAD and D3(BJ) (140 atoms): 451 s on 8 vCPUs (AMD EPYC).", "searches for saddles and their ends with a learned potential, and not DFT (140 atoms): 150 s on one shared H100.", "r²SCAN+rVV10 relaxation in VASP, with the learned potential PET-MAD choosing the steps, 6 runs (137 to 140 atoms): 1,062 to 4,112 s each on 32 vCPUs (AMD EPYC, Intel Xeon).", "r²SCAN+rVV10 single point in VASP, after a rough start in RPBE, 8 runs (137 to 140 atoms): 563 to 2,254 s each on 32 vCPUs (AMD EPYC, Intel Xeon).", "r²SCAN+rVV10 relaxation of a molecule in VASP, with the learned potential PET-MAD choosing the steps, 2 runs (2 to 3 atoms): 52 to 79 s each on 8 vCPUs (AMD EPYC).", "r²SCAN+rVV10 single point of a molecule in VASP, after a rough start in RPBE, 2 runs (2 to 3 atoms): 110 to 125 s each on 8 vCPUs (AMD EPYC).", "r²SCAN+rVV10 search for saddles and their ends in VASP, with the learned potential PET-MAD choosing the steps (140 atoms): 53,997 s on 32 vCPUs (AMD EPYC).", "search for the lowest product with the learned potential PET-MAD and D3(BJ) (140 atoms): 246 s on 16 vCPUs (Intel Xeon).", "first guesses at the step's saddles with the learned potential PET-MAD and D3(BJ) (140 atoms): 352 s on 16 vCPUs (AMD EPYC).", "relaxations with a learned potential, and not DFT (137 atoms): 25 s on one shared H100.", "checks of the proposed structures with the learned potential PET-MAD and D3(BJ) (140 atoms): 48 s on 8 vCPUs (AMD EPYC).", "relaxations with the learned potential PET-MAD and D3(BJ) (137 atoms): 49 s on 8 vCPUs (AMD EPYC).", "rev-vdW-DF2 single point in VASP, after a rough start in RPBE, 5 runs (137 to 140 atoms): 522 to 881 s each on 16 vCPUs (Intel Xeon).", "RPBE single point in VASP, after a rough start in RPBE, 5 runs (137 to 140 atoms): 450 to 537 s each on 16 vCPUs (Intel Xeon).", "HSE06-D3(BJ) single point in VASP, after a rough start in RPBE, 5 runs (137 to 140 atoms): 1,431 to 3,362 s each on 32 vCPUs (AMD EPYC, Intel Xeon).", "rev-vdW-DF2 single point of a molecule in VASP, after a rough start in RPBE, 2 runs (2 to 3 atoms): 33 to 75 s each on 8 vCPUs (AMD EPYC).", "RPBE single point of a molecule in VASP, after a rough start in RPBE, 2 runs (2 to 3 atoms): 17 to 39 s each on 8 vCPUs (AMD EPYC).", "HSE06-D3(BJ) single point of a molecule in VASP, after a rough start in RPBE, 2 runs (2 to 3 atoms): 26 to 67 s each on 8 vCPUs (AMD EPYC).", "r²SCAN+rVV10 force constants by finite differences in VASP, 4 runs (137 to 140 atoms): 16,440 to 26,314 s each on 32 vCPUs (AMD EPYC, Intel Xeon).", "r²SCAN+rVV10 force constants by finite differences in VASP, 2 runs (2 to 3 atoms): 300 to 425 s each on 8 vCPUs (AMD EPYC)."]}